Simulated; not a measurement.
{"material": "rutile TiO₂ with 2 Ga for Ti and 1 Mo for Ti in 16 formula units, in the lowest arrangement found, stress-free", "wanted": "its energy against competing phases", "series": ["rutile TiO₂ with 2 Ga for Ti in 16 formula units, made neutral, in the lowest arrangement found, stress-free: what makes it neutral changes", "rutile TiO₂ with n times 2 Ga for Ti and 1 Mo for Ti, in the lowest arrangement found, stress-free: the share changes", "rutile TiO₂ with 2 M for Ti and 1 Mo for Ti in 16 formula units, in the lowest arrangement found, stress-free: M changes", "rutile TiO₂ with 2 Ga for Ti and 1 M for Ti in 16 formula units, in the lowest arrangement found, stress-free: M changes"], "method": "Plane-wave PAW DFT in VASP 6.6.1 (a patched build, r10), at 0 K and without spin, in a neutral periodic cell, Ti₁₃Ga₂MoO₃₂. It has a cutoff of 600 eV, mostly the GW potentials, a correction for Pulay stress, and 8 k-points, moved a quarter of a step off Γ. The learned potential PET-MAD relaxed all 27 distinct arrangements of the added and missing atoms. It then searched for distortions from 201 shaken starts, and PBEsol relaxed its lowest 5 minima and went on from the lowest. The arrangements had two searches, of which the second and longer favoured symmetric ones, and replaced the first only if PBEsol put it 3 meV per formula unit lower. Each functional relaxed the atoms and the lattice itself, and went on downhill wherever a vibration at Γ was unstable, alone or with a strain, whose stiffness was taken from the learned potential. So only distortions with this cell's period were tried. Each other phase has its own search and relaxations, in a cell and on a k-mesh of its own. The α-PbO₂-type cell had no test of its vibrations in DFT. HSE06's energies are for the r²SCAN+rVV10 structures, as PBEsol's on a fine k-mesh plus the hybrid's change from it on a coarse one.", "definitions": "A formula unit is that of the undoped host, TiO₂, with its share of any added or missing atoms. Energies have no zero-point or thermal part, and no surfaces. A cell's framework is the bonds of the cations on Ti's sites, up to 1.3 times each one's mean length. The cell counts as its phase while it keeps most of the ideal framework's bonds, gains few others, and keeps roughly its shape, so it may be tilted, distorted, or rebuilt around a dopant. Coordinations are Hoppe's effective ones.", "known_errors": ["Against measurements, where the first method is judged by marks that were set beforehand.", "The enthalpy from undoped rutile to anatase, brookite and α-PbO₂-type TiO₂, in r²SCAN+rVV10, PBEsol, the LDA and HSE06: 3 changes are off by 169%, 287%, 240% and 305% of their mean size (mark 50%); the sign is right in 0, 0, 0 and 0 of 3 (mark 100%). That misses.", "Every method here puts undoped anatase, brookite and α-PbO₂-type TiO₂ below rutile, though all three are measured to lie above it.", "In four cases, finer k-meshes moved these energies by up to 1.5 meV per formula unit (6% of that difference), and HSE06's by up to 4 meV (1% of that one).", "A doped cell is one arrangement, and not an average over them. So the arrangement, and the cell's shape, can decide the sign of a change, and of a trend with the share.", "The learned potential slightly favours polar forms. Of the first 135 cells that were searched again from another seed, two ended lower, by 1 and 4 meV per formula unit. "], "the anatase phase's energy over the rutile one's, in meV per formula unit": {"r²SCAN+rVV10": 34.0, "PBEsol": -24.3, "LDA": 6.9, "HSE06": -57.0, "methods_agree_on_the_sign": "no"}, "the α-PbO₂-type phase's energy over the rutile one's, in meV per formula unit": {"r²SCAN+rVV10": -21.4, "PBEsol": -16.8, "LDA": -22.7, "HSE06": -4.4, "methods_agree_on_the_sign": "yes"}, "changes": {"from": "rutile TiO₂, stress-free", "the anatase phase's energy over the rutile one's, in meV per formula unit": {"r²SCAN+rVV10": 38.3, "PBEsol": 38.5, "LDA": 41.5, "HSE06": 34.3, "methods_agree_on_the_sign": "yes"}, "the α-PbO₂-type phase's energy over the rutile one's, in meV per formula unit": {"r²SCAN+rVV10": 5.2, "PBEsol": 5.6, "LDA": 5.8, "HSE06": 1.8, "methods_agree_on_the_sign": "yes"}}, "each_phase_in_r²SCAN+rVV10": {"rutile": {"space_group": "Cm", "a_b_c_A": [4.591, 4.591, 2.951], "volume_per_formula_unit_A3": 31.11, "mean_bond_A_and_coordination": {"Ti": [1.949, 5.8], "Ga": [1.97, 6.0], "Mo": [1.9, 5.7]}, "framework's_bonds": {"ideal": 96, "lost": 0, "new": 0}, "largest_shift_from_an_ideal_site_A": 0.18, "HSE06_gap_eV": 2.99}, "anatase": {"space_group": "P-4m2", "a_b_c_A": [3.769, 3.769, 9.612], "volume_per_formula_unit_A3": 34.14, "mean_bond_A_and_coordination": {"Ti": [1.944, 5.9], "Ga": [1.968, 5.9], "Mo": [1.899, 5.9]}, "framework's_bonds": {"ideal": 96, "lost": 0, "new": 0}, "largest_shift_from_an_ideal_site_A": 0.09, "HSE06_gap_eV": 3.79}, "α-PbO₂-type": {"space_group": "P1", "a_b_c_A": [4.534, 5.51, 4.891], "volume_per_formula_unit_A3": 30.54, "mean_bond_A_and_coordination": {"Mo": [1.882, 5.4], "Ti": [1.937, 5.5], "Ga": [1.971, 5.8]}, "framework's_bonds": {"ideal": 96, "lost": 0, "new": 0}, "largest_shift_from_an_ideal_site_A": 0.13, "HSE06_gap_eV": 3.62}}, "run_times": ["a search with the learned potential PET-MAD, 3 runs (48 atoms): 186 to 234 s each on 16 vCPUs (AMD EPYC, Intel Xeon).", "a search with the learned potential PET-MAD, 3 runs (48 atoms): 239 to 341 s each on 32 vCPUs (AMD EPYC, Intel Xeon).", "PBEsol relaxation in VASP, 21 runs (48 atoms): 166 to 1,332 s each on 32 vCPUs (AMD EPYC, Intel Xeon).", "PBEsol forces on displaced atoms in VASP, 16 runs (48 atoms): 1,397 to 3,386 s each on 32 vCPUs (AMD EPYC, Intel Xeon).", "r²SCAN+rVV10 relaxation in VASP, 4 runs (48 atoms): 993 to 2,687 s each on 32 vCPUs (AMD EPYC, Intel Xeon).", "PBEsol permittivity and Born charges by perturbation theory in VASP, 3 runs (48 atoms): 1,667 to 2,672 s each on 32 vCPUs (AMD EPYC, Intel Xeon).", "r²SCAN+rVV10 forces on displaced atoms in VASP, 8 runs (48 atoms): 1,089 to 2,891 s each on 32 vCPUs (AMD EPYC).", "r²SCAN+rVV10 forces on a crystal that slides across the grid in VASP, 3 runs (48 atoms): 2,344 to 2,959 s each on 16 vCPUs (Intel Xeon).", "r²SCAN+rVV10 relaxation under constant forces in VASP, 4 runs (48 atoms): 1,947 to 2,897 s each on 32 vCPUs (AMD EPYC, Intel Xeon).", "r²SCAN+rVV10 levels on a fine mesh in VASP (48 atoms): 1,725 s on 32 vCPUs (AMD EPYC).", "PBEsol relaxation under constant forces in VASP, 3 runs (48 atoms): 959 to 1,376 s each on 32 vCPUs (AMD EPYC, Intel Xeon).", "PBEsol levels on a fine mesh in VASP, 4 runs (48 atoms): 457 to 1,090 s each on 32 vCPUs (AMD EPYC, Intel Xeon).", "LDA relaxation in VASP, 4 runs (48 atoms): 131 to 1,296 s each on 32 vCPUs (AMD EPYC, Intel Xeon).", "LDA forces on displaced atoms in VASP, 5 runs (48 atoms): 474 to 1,896 s each on 32 vCPUs (AMD EPYC).", "LDA permittivity and Born charges by perturbation theory in VASP (48 atoms): 2,117 s on 32 vCPUs (AMD EPYC).", "LDA relaxation under constant forces in VASP, 2 runs (48 atoms): 902 to 1,187 s each on 32 vCPUs (AMD EPYC).", "LDA levels on a fine mesh in VASP (48 atoms): 861 s on 32 vCPUs (AMD EPYC).", "HSE06 single point in VASP, 3 runs (48 atoms): 1,250 to 2,057 s each on 32 vCPUs (AMD EPYC).", "dielectric-dependent hybrid single point in VASP (48 atoms): 1,076 s on 32 vCPUs (AMD EPYC)."]}